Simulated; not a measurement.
{"formula": "EuAuIn4", "space_group": "Cmcm", "property": "Mössbauer parameters", "of": {"nucleus": "151Eu"}, "method": {"name": "r²SCAN", "program": "dft", "known_error": "In our tests its isomer shifts missed 26 measured ones by 1.3 mm/s on average, of a range of 14."}, "notes": ["The parameters are for atoms at rest. Velocities are for the γ ray of 21.54 keV. The coupling is eQVzz, for the ground level's tabulated quadrupole moment Q of +903 mb (Stone, IAEA, INDC(NDS)-0833, 2021).", "The isomer shift is against EuF₃, from the density at the nucleus by a straight line that is fitted to the measured shifts of 26 sites. It spreads the shifts of Eu(II) about half as widely again as they are measured. For Eu(III) it has held only in oxides and a fluoride. Beside Cl and Br, r²SCAN left that ion partly divalent, and its shift 4 mm/s too low. We haven't compared this nucleus's calculated couplings with measured ones.", "Spin–orbit coupling is left out, which can move the gradients at and beside Eu, Au and In. In our tests it moved some heavy elements' by next to nothing, and Bi's in Bi₂Se₃ by over half.", "The gradients are those of the magnetic state, whose order, uneven filling of the orbitals or slight distortion can give a site a gradient or an asymmetry that the structure's symmetry forbids.", "In a metal, Eu that is really trivalent or of intermediate valence can come out too nearly divalent, with a shift that is several mm/s too low.", "The remaining notes are on the crystal's structure and ground state.", "r²SCAN puts Eu's filled 4f levels too high, which narrows the gap of a compound of divalent Eu or closes it, and its volume can be 5% too small.", "r²SCAN can choose the wrong magnetic order in a metal."], "values": {"sites": {"Eu": {"isomer_shift_mm_per_s": -11.2, "quadrupole_coupling_mm_per_s": 9.65, "Vzz_1e21_V_per_m2": 7.68, "asymmetry": 0.03, "Vzz_axis": "along c"}}}, "structure": {"cell": {"a": 4.609, "b": 17.122, "c": 7.577}, "sites": [["Eu", "4c", 0, 0.3758, 0.25], ["Au", "4c", 0, 0.7252, 0.25], ["In", "4a", 0, 0, 0], ["In", "4c", 0, 0.5632, 0.25], ["In", "8f", 0, 0.1792, 0.0485]], "relaxed_in": "r²SCAN", "starting_structure": "a measured one from the Crystallography Open Database"}, "ground_state": {"method": "r²SCAN", "program": "dft", "energy_above_hull_meV_per_atom": 0, "magnetic_order": "antiferromagnetic"}, "notes_on_the_results": {"notes": ["No hyperfine field is given, since in our tests at Eu and Gd its contact part was 3 to 8 times the whole measured field."]}, "run_times": {"this_property": ["r²SCAN single point with electric field gradients (24 atoms, 7×7×7 k-mesh, spin-polarised): 4.2 min on 32 vCPUs (AMD EPYC).", "r²SCAN single point with electric field gradients (24 atoms, 180 k-points, spin-polarised): 2.7 min on 16 vCPUs (AMD EPYC).", "Together these used 3.0 vCPU-hours."]}}